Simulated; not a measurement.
{"formula": "YbTiF6", "space_group": "P-1", "property": "magnetic ground state among collinear orders", "method": {"name": "r²SCAN+U (U = 1.4 eV on Ti)", "program": "dft", "known_error": "On oxides and halides with a U in our tests, it told rightly whether a magnet has a net moment or is an antiferromagnet in 158 of 184, missed measured ordered moments by 0.3 μB on average, and gave an order to 10 of 11 that really have none."}, "notes": ["The moments are spins alone, and a site's is that within a sphere whose radius is about 0.4 of its atom's shortest bond.", "r²SCAN binds trivalent Yb too weakly, by about 0.6 eV for each Yb atom beyond its usual error, and divalent YbCl₂ by 0.4, in our tests against measurement. It also puts Yb's filled 4f levels too high, which narrows the gap of a compound of divalent Yb or closes it.", "With a U, an order of the d orbitals can distort a crystal far more than it really does."], "caution": "Some of these results are doubtful; see the notes after them.", "values": {"magnetic_order": "antiferromagnetic", "kind_of_order_is_decided_in_this_method": true, "net_moment_μB_per_formula_unit": 0.0, "site_moments_μB": {"Yb": [0.62, -0.62], "Ti": [0.47, -0.47]}, "list_of_orders": [{"order": "spins opposed in all of the Ti–Ti pairs at 5.59 Å, all at 5.61 Å, none at 5.66 Å, none at 5.76 Å, all at 5.79 Å and 2/3 of the Ti–Yb pairs at 4.04 Å", "energy_meV_per_magnetic_atom": -5.1}, {"order": "Ti opposed to Yb (spins opposed in none of the Ti–Ti pairs at 5.59 Å, none at 5.61 Å, none at 5.66 Å, none at 5.76 Å, none at 5.79 Å and all of the Ti–Yb pairs at 4.04 Å)", "energy_meV_per_magnetic_atom": 0}, {"order": "spins opposed in none of the Ti–Ti pairs at 5.59 Å, all at 5.61 Å, all at 5.66 Å, all at 5.76 Å, all at 5.79 Å and 2/3 of the Ti–Yb pairs at 4.04 Å", "energy_meV_per_magnetic_atom": 3.6}]}, "structure": {"cell": {"a": 5.582, "b": 5.609, "c": 5.754, "alpha": 61.85, "beta": 61.4, "gamma": 60.74}, "sites": [["Yb", "1a", 0, 0, 0], ["Ti", "1h", 0.5, 0.5, 0.5], ["F", "2i", 0.1845, 0.7331, 0.7353], ["F", "2i", 0.2738, 0.6599, 0.2576], ["F", "2i", 0.3441, 0.1919, 0.7273]], "relaxed_in": "r²SCAN+U (U = 1.4 eV on Ti)", "starting_structure": "a guess, made by putting other elements into another crystal's structure, and relaxing or resizing it with learned potentials"}, "ground_state": {"method": "r²SCAN+U", "program": "dft", "energy_above_hull_meV_per_atom": 17}, "notes_on_the_results": {"notes": ["By their coarse meshes of k-points, the list's energies can be several meV off.", "The crystal's relaxation began in space group R-3 with 8 atoms in the primitive cell, and didn't keep that symmetry.", "Ti spins are parallel out to 5.58 Å, and opposed in all of the Ti–Ti pairs at 5.61 Å and in all at 5.66 Å. Yb spins are parallel out to 5.58 Å, and opposed in all of the Yb–Yb pairs at 5.61 Å and in all at 5.66 Å. The spins form alternating (011) layers, 4.0 Å apart.", "This is the lowest state found from 11 collinear starts. The list's distances and energies, per Yb or Ti atom, are from rougher runs with fewer k-points, on the structure to which parallel spins first relaxed. The order that ends lowest has all of Ti–Ti at 5.59 Å, all at 5.61 Å, none at 5.66 Å, none at 5.76 Å, all at 5.79 Å and 1/3 of Ti–Yb at 4.04 Å opposed. With the two compared states relaxed and with the full k-points, this state lies 23 meV per Yb or Ti atom below parallel spins. The list leaves out further states, from +4.4 up.", "This order ends lower than any in the list, after a relaxation that strains the crystal by up to 1.9% and shifts atoms by up to 0.08 Å.", "The electrons with a U may settle in several states, and this is the lowest that a search found in this cell. The orbitals with a U have less symmetry than the starting structure, and the atoms were free to follow. A run that starts from free atoms' orbitals, with high parallel spins, ends instead in another metallic state. That lies 6 meV per atom above the lowest state that a search of the orbitals finds, with both on a starting guess that a learned potential had relaxed and DFT hadn't.", "Its bands and formation energy have no values with spin–orbit coupling, since the further runs for that didn't find the crystal's magnetic state again.", "The sizes of their spin moments in μB with the coupling, and in brackets without it, are: Yb 0.53 (0.63), Ti 0.49 (0.47).", "The crystal comes out as a metal with its U, which suits insulators: a U favours moments, and an order of charges or orbitals that would open a gap can be missed."]}}